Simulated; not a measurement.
{"formula": "InAlP2", "space_group": "P-4m2", "property": "point defect", "of": {"defect": "interstitial H"}, "method": {"name": "DD-RSH-CAM supercell at one k-point, with the atoms relaxed from where r²SCAN left them after a search in PBEsol, and corrected for its size, with r²SCAN's changes of energy in a larger supercell of 96 atoms", "program": "VASP 6.6.1, with our DFT code for the band gap and the permittivities, and pydefect 0.10.1 for the correction", "known_error": "Hydrogen's levels were 0.13 eV from measured ones on average in eight semiconductors; those tests had no larger supercell and no relaxation in the hybrid."}, "notes": ["Only its likeliest places were calculated, so a lower one may have been missed. Only the nearest neighbours are listed, so longer bonds may be left out.", "The remaining notes are on the crystal's structure and ground state.", "The gap in r²SCAN is typically 20 to 30% too narrow, by our tests."], "caution": "The crystal's structure or ground state is in some doubt; see the notes after the results.", "values": {"host_band_gap_eV": 2.38, "stable_charges": [1, -1], "transition_levels": [{"charges": "+1/-1", "above_valence_band_eV": 1.39, "below_conduction_band_eV": 0.99}]}, "structure": {"cell": {"a": 4.017, "c": 5.693}, "sites": [["In", "1a", 0, 0, 0], ["Al", "1c", 0.5, 0.5, 0.5], ["P", "2g", 0, 0.5, 0.2725]], "relaxed_in": "r²SCAN", "starting_structure": "a calculated one, made by putting other elements into a structure from the Materials Project or the Crystallography Open Database and relaxing it with the learned potential PET-OMat"}, "ground_state": {"method": "r²SCAN", "program": "our DFT code", "energy_above_hull_meV_per_atom": 14, "magnetic_order": "none"}, "notes_on_the_results": {"notes": ["Charges from +1 to −1 were calculated, in a supercell of 48 atoms whose images lie 10.6 Å apart. There, at one mean-value k-point, away from Γ, VASP relaxed 14 defect structures with PBEsol, and then, with r²SCAN, the best at each charge that the defect held. A relaxation stops, often at its first step in the second functional, once it is predicted to gain under 4 meV more in the first or 8 meV in the second, and that gain is counted. One that runs out of steps may have up to 50 meV left. The size correction (after Kumagai and Oba) uses a static permittivity of 10.9.", "VASP then relaxed the perfect cell and four of the defect's structures in DD-RSH-CAM, on the same lattice. The perfect cell's atoms moved by up to 0.01 Å, which gained 0.00 eV, and the defect's structures were given the same moves beforehand. The valence-band top is the perfect cell's highest level, moved by r²SCAN's step from its k-point to the true top, and the gap of 2.4 eV is DD-RSH-CAM's by our DFT code. DD-RSH-CAM's share of exact exchange falls from 100% at short range to 12% at long range, which is the inverse of the crystal's electronic permittivity, and is half way between at 0.4 Å.", "With r²SCAN, VASP also relaxed the states that are stable or nearly so in a larger supercell, of 96 atoms whose images lie 13.9 Å apart, and corrected them likewise. That changed their energies by +0.01 eV at +1, −0.01 eV at 0 and +0.01 eV at −1. DD-RSH-CAM wasn't run in that cell, and its energies at those charges are given the same changes.", "As the Fermi level rises through the gap, the defect's charge goes from +1 to −1. (+1/−1) lies 1.39 eV above the valence-band top and 0.99 eV below the conduction-band bottom. It takes more than one electron at once (negative U), and there the charge 0 lies 0.59 eV higher.", "Counting from the valence-band top, the study from r²SCAN's energies, in HSE06's gap of 2.3 eV, has (+1/−1) at 1.26 eV. That puts (+1/−1) 1.01 eV below HSE06's conduction-band bottom.", "At a charge of +1, it has 1 P at 1.42 Å. At a charge of −1, it has 2 Al at 1.87 to 1.94 Å.", "The defect's own relaxation in DD-RSH-CAM gained 0.01 eV at +1, 0.01 eV at 0 and 0.02 eV at −1.", "From H₂ gas at 1000 K and 1 bar, whatever else that would form, H⁺ costs 0.71 eV with the Fermi level at the valence-band top.", "The remaining notes are on the crystal's structure and ground state.", "Another structure of this formula, one from Alexandria in space group I-42d, lies 14 meV per atom below the crystal."]}, "run_times": {"this_property": ["Our DFT code, r²SCAN DFPT permittivity and Born charges with their ground state (4 atoms, 150 k-points, 700-point k-mesh for the density and further k-points of its own for the field's response): 20 s on 4 vCPUs (AMD EPYC).", "Our DFT code, RPA@r²SCAN dielectric matrix at one q-point with its ground state (4 atoms, 4 k-points, 824 empty bands, 150 eV screening cutoff): 8 s on 4 vCPUs (AMD EPYC).", "Our DFT code, DD-RSH-CAM single point (4 atoms, 108 k-points): 12 s on 16 vCPUs (AMD EPYC).", "Our DFT code, DD-RSH-CAM's screened stand-in single point with band energies (4 atoms, 108 k-points, bands at 2 k-points): 17 s on 16 vCPUs (AMD EPYC).", "Our DFT code, r²SCAN single point (4 atoms, 96 k-points): 8 s on 4 vCPUs (Intel Xeon Platinum 8259CL).", "Our DFT code, HSE06 single point with band energies (4 atoms, 108 k-points, bands at 2 k-points): 9 s on 16 vCPUs (AMD EPYC).", "Our DFT code, r²SCAN single point with band energies (4 atoms, 245 k-points, bands at 4 k-points): 7 s on 4 vCPUs (AMD EPYC 7R43).", "Our DFT code, r²SCAN DFPT Γ-point phonons, permittivity and Born charges with their ground state (4 atoms, 150 k-points, 700-point k-mesh for the density and further k-points of its own for the field's response): 51 s on 4 vCPUs (Intel Xeon).", "pydefect, finite-size charge corrections, 21 runs: 2 to 3 s each on 4 vCPUs (AMD EPYC), summing to 52 s.", "Its runs, timed or not, include those on the perfect crystal, and the semilocal search for the defect's structures."]}}